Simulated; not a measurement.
{"formula": "YPd4As2", "space_group": "P4_2/mnm", "property": "optical response and colour of a metal", "method": {"name": "r²SCAN", "program": "dft", "known_error": "In our tests on 21 metals, its reflectance near 633 nm missed the measured one by 4 percentage points in the median, but by 19 to 28 in copper, TiN and AuAl₂, and in an earlier test by 38 in VN."}, "notes": ["The spectrum is that of independent particles, without local fields or spin–orbit coupling. The free electrons' damping isn't calculated, but taken as 0.1 eV. The transitions between bands are smeared by 0.1 eV, and their lifetimes, which would smooth peaks and dips, are left out.", "A reflectance is a flat surface's at normal incidence, and the colour is that of its mirror reflection in daylight. They and ε are means over polarisations. The film is free-standing and has that mean ε, and the sunlight is AM1.5G. The sphere is far smaller than the wavelength, and a value for a range is a mean over photon energy.", "The lowest plasmon is taken as the first energy at which ε₁ rises through zero with an ε₂ under 2, or under 5 if that zero is sharp. The strongest peak of energy loss can lie far higher. Over 8 eV ε₁ often grazes zero, so the plasmon can be many eV wide, and another zero could have counted. Its energy hasn't been tested against measurement."], "values": {"unscreened_plasma_energy_of_free_electrons_eV": 3.71, "least_unscreened_plasma_energy_over_polarisations_eV": 3.02, "polarisation_of_plasmon_and_onset": "along c", "lowest_plasmon_eV": 15.36, "interband_onset_eV": null, "reflectance_percent": {"450 nm": 46, "550 nm": 52, "633 nm": 59, "650 nm": 59}, "permittivity_at_633_nm": {"ε1": -5.9, "ε2": 16}, "interband_ε2": {"0.5 eV": 72, "0.75 eV": 54, "1 eV": 39, "1.25 eV": 25, "1.5 eV": 19, "2 eV": 15, "3 eV": 8.9, "5 eV": 6.1}, "plasmonic_quality_−ε1/ε2_at_633_nm": 0.38, "colour_CIELAB": {"L*": 77, "a*": 4, "b*": 7, "C*": 8}, "sunlight_absorbed_by_an_opaque_piece_percent": 40, "daylight_through_a_10_nm_film_percent": 35, "width_of_hyperbolic_range_eV": 0.0, "absorption_of_a_small_sphere_in_water_um2_per_um3": {"400 to 700 nm": 23, "700 to 1350 nm": 5.8}, "mean_interband_ε2_from_800_to_2500_nm": 39}, "structure": {"cell": {"a": 7.696, "c": 4.043}, "sites": [["Y", "2a", 0, 0, 0], ["Pd", "8i", 0.1629, 0.5861, 0], ["As", "4f", 0.2785, 0.2785, 0]], "relaxed_in": "r²SCAN", "starting_structure": "a calculated one, made by putting other elements into a structure from the Materials Project or the Crystallography Open Database and relaxing it with the learned potential PET-OMat"}, "ground_state": {"method": "r²SCAN", "program": "dft", "energy_above_hull_meV_per_atom": 9, "magnetic_order": "none"}, "notes_on_the_results": {"notes": ["The free electrons' plasma energy is 3.71 eV (3.0 across c and 4.8 along c). The plasmon is given for light polarised along c, where the crystal conducts best. That polarisation's ε₁ first rises through zero at 2.92 eV, but with an ε₂ of 6.4 that is too damped to count as a plasmon. The lowest zero that is sharp, or has little loss, is the plasmon at 15.36 eV.", "For light polarised along c, the ε₂ of the transitions between bands is already over 1 at 0.3 eV, the lowest energy that is looked at, so no onset is given. A clear window, in which it stays under 1 just above the plasmon, is looked for only where the plasmon lies under 5 eV.", "At 633 nm, depending on the polarisation, it reflects 58% across c and 60% along c, a contrast of 2 points.", "The absorption of a small sphere of it in water has no strong, clear peak between 0.5 and 5 eV, but rises to 58 μm² per μm³ by 5 eV. The sphere's plasmon needs ε₁ near −3.5 and a small ε₂.", "From 6.83 eV to 7.64 eV, ε₁ is negative for one polarisation and positive for another, and that is the widest of several such stretches. But to count as hyperbolic it has to be larger in size than ε₂ in both, and no such range is 0.05 eV wide. Within that stretch it comes nearest at 7.13 eV, where ε is 0.71 + 5.4i across c and −0.72 + 5.5i along c."]}, "run_times": {"this_property": ["r²SCAN single point with independent-particle optics (14 atoms, 252 k-points, 63-point k-mesh for the optics, 237 bands, k·p interpolation between the k-points): 2.5 min on 4 vCPUs (AMD EPYC)."]}}